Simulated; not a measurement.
{"step": "CH2C(C)CH2* → CH2CCH2* + C*", "face": "β-Mo₂N(001)", "about": "Part of a network of reactions for the thermal atomic layer deposition of Mo2N on itself. The slab was cut from the crystal at rev-vdW-DF2's lattice (a = 4.244, c = 7.987 Å), and is 10.3 Å thick, with its lowest 67% of atoms held and Mo and N outermost. In rev-vdW-DF2 it had the lowest surface energy of 12 endings with the film's own formula, of 8 low-index faces that aren't polar, each in its smallest cell. In rev-vdW-DF2's tests of this slab with Cl, CO and an adatom, a finer k-mesh than the energies' moved an energy of adsorption by up to 0.03 eV (1.3%), a wider cell (where the site was the same) by 0.01 eV (0.4%), and more held layers by 0.01 eV (0.6%), where the percentages are of those energies' mean size. In rev-vdW-DF2 3.5% of the bulk crystal's phonon modes are imaginary, down to 125i cm⁻¹, so it may distort, though this slab didn't. By that functional's static energies this ending would take up more N wherever the film is stable, so a lone fragment here binds to a face that would probably be partly covered. Vibrations are taken on a rigid slab, so by the reduced mass the stretch of a bond to one of its N, other than H's, can be a quarter or more too low. The film is taken to be this form of the crystal, though it may grow in another, or be amorphous.", "method": "Plane-wave PAW DFT in our DFT code. rev-vdW-DF2 made the structures and vibrations, from starts that learned potentials proposed, and r²SCAN+rVV10, optB88-vdW and RPBE are single points on those structures. optB88-vdW is close kin to rev-vdW-DF2, so their agreement shows little, and RPBE has no dispersion, so it binds large fragments too weakly. A star marks what is adsorbed. Each fragment is alone in its cell on a clean face, where a film that grows is crowded and rough. Energies are electronic, with no zero-point energy unless they say so. The slab is Mo72N36, with its lowest 72 atoms held, in a cell of 1.08 nm² by 27.5 Å, with a dipole correction. Its k-mesh is 2×2 shifted for structures and 3×3 shifted for energies, which are extrapolated from a Gaussian smearing of 0.2 eV. Each energy had a search for lower electronic states. rev-vdW-DF2's also tested for a magnet, and the other methods have spin only where it found one. Wavenumbers are with the slab held still, so by the reduced mass the stretch of a bond to one of its atoms is too low, by up to about half where that atom is much the lighter. Reactants and products are each at their lowest found, and apart, from runs that aren't among those timed here. Atoms count as bonded within 1.22 times the sum of their covalent radii plus 0.1 Å, and hollows of different stacking aren't told apart.", "search": "The learned potential PET-MAD began 18 scans and 40 guesses with the bonds half made, and refined the lowest, which it also tried at 24 other places. Another learned potential climbed from 32 copies of the lowest tops. DFT tried 4 of the lowest paths, and a lower one may exist. Moves between sites and conformers are taken to be faster than the step. One calculator jumped between all these structures, which is the likely cause of any warning on its trajectory's energy.", "known_errors": ["Against 15 barriers of small molecules on Ru, Rh, Ir and NiAl, derived from measurements (three are those of functionals that match molecular beams, one of them RPBE), the mean absolute error was 0.41 eV (46% of the mean size) in rev-vdW-DF2, 0.50 (55%) in r²SCAN+rVV10, 0.35 (39%) in optB88-vdW and 0.16 (18%) in RPBE. On average rev-vdW-DF2 put the 7 from the gas 0.56 eV (77%) too low, the 5 splittings on the surface 0.29 eV (31%) too low and the 3 recombinations 0.28 eV (22%) too high. In rev-vdW-DF2, 29 differences between them of over 0.2 eV (0.87 on average) were 58% off, and 86% had the right sign. So rev-vdW-DF2 missed our pass mark (0.2 eV and 25%, with differences under 50% off and 85% right in sign). RPBE met it. Trends between faces are barely tested. No measured case had a halogen, a precursor or a large ligand, or was on Mo or a silicide.", "A random 162 steps were searched again on PET-MAD alone, about three times as hard and from another seed. In rev-vdW-DF2 its top was over 0.1 eV lower (about 14% of a typical barrier) in 24, and that much higher in 11. Only 10 of the lower ones were converged saddles that lead to the products, and those were at most 0.5 eV lower.", "As a test of the program alone, VASP made r²SCAN+rVV10 single points on the same structures for 1099 steps of smaller fragments without spin. Its barriers differed from our DFT code's by a mean 0.004 eV (0.6% of their mean size), and by at most 0.03."], "outcome": "The top is a saddle that was converged on DFT's forces, with a negative curvature along its mode. DFT relaxations from its two sides gave the structures before and after it. Those could stop at 0.05 eV/Å, so either may be a shelf and no true minimum.", "top_above_the_reactants_eV": {"rev-vdW-DF2": 1.94, "r²SCAN+rVV10": 2.08, "optB88-vdW": 1.95, "RPBE": 2.0, "range": "0.14 eV, 7% of their mean size (0.14 eV without RPBE)"}, "reaction_energy_eV": {"rev-vdW-DF2": -0.33, "r²SCAN+rVV10": -0.33, "optB88-vdW": -0.26, "RPBE": -0.09, "range": "0.24 eV, 95% of their mean size (0.07 eV without RPBE)", "signs": "agree"}, "rates": {"about": "By transition-state theory, at kT/h over the highest in free energy of the top and the two sides, with no tunnelling, diffusion or count of equivalent paths. Where two fragments meet, a constant is per site, and is to be multiplied by both coverages. The adsorbate's atoms vibrate harmonically on a rigid slab, with imaginary modes and those under 50 cm⁻¹ raised to that, which understates the entropy of what is loosely bound.", "°C": [200, 300, 400], "forward": {"rev-vdW-DF2_zero_point_change_to_the_top_eV": -0.13, "rev-vdW-DF2_prefactor_over_the_top_at_300_°C_per_s": "2.2e+13", "log10_rate_constant_per_s": {"rev-vdW-DF2": [-6.0, -2.5, -0.1], "r²SCAN+rVV10": [-7.5, -3.8, -1.2], "optB88-vdW": [-6.1, -2.6, -0.2], "RPBE": [-6.6, -3.1, -0.6], "range": [1.5, 1.3, 1.1], "range_without_RPBE": [1.5, 1.3, 1.1]}}, "backward": {"rev-vdW-DF2_zero_point_change_to_the_top_eV": -0.04, "rev-vdW-DF2_prefactor_over_the_top_at_300_°C_per_s": "2.4e+13", "log10_rate_constant_per_s": {"rev-vdW-DF2": [-10.4, -6.2, -3.2], "r²SCAN+rVV10": [-11.9, -7.4, -4.3], "optB88-vdW": [-9.8, -5.7, -2.8], "RPBE": [-8.5, -4.6, -1.9], "range": [3.4, 2.8, 2.4], "range_without_RPBE": [2.1, 1.7, 1.5]}}}, "in_rev-vdW-DF2": {"apart": {"CH2C(C)CH2*": "C to 4 Mo; C to 2 Mo; C to 1 Mo (×2)", "CH2CCH2*": "C to 2 Mo (×2); H to 1 Mo; C to 1 Mo", "C*": "C to 5 Mo"}, "along_the_path": {"before": {"eV_against_the_top_on_the_structures_mesh": -1.94, "parting_C1–C2_Å": 1.45, "bonded": "C to 4 Mo; C to 2 Mo; C to 1 Mo (×2)"}, "top": {"eV_against_the_top_on_the_structures_mesh": 0.0, "parting_C1–C2_Å": 2.29, "bonded": "C to 5 Mo; C to 1 Mo (×3)"}, "after": {"eV_against_the_top_on_the_structures_mesh": -0.83, "parting_C1–C2_Å": 3.04, "bonded": "C to 5 Mo; C to 1 Mo; C to 2 Mo; H to 1 Mo"}}, "at_the_top": {"bonds_to_the_slab_Å": {"C1–Mo(s)": [2.06, 2.08, 2.1, 2.18, 2.31], "C2–Mo(s)": [2.36], "C3–Mo(s)": [2.31], "C6–Mo(s)": [2.28]}, "own_bonds_Å": {"C2–C3": 1.42, "C3–H4": 1.1, "C3–H5": 1.1, "C2–C6": 1.39, "C6–H7": 1.09, "C6–H8": 1.12}, "bader_charge_e": -1.7, "bader_charges_e": {"C1": -1.16, "C2": -0.22, "C3": -0.2, "H4": 0.02, "H5": 0.04, "C6": -0.21, "H7": 0.05, "H8": -0.01}, "work_function_eV": {"clean": 4.15, "with_it": 4.13}, "d_band_centre_of_the_bonded_atoms_when_clean_eV": -0.33, "largest_move_of_a_slab_atom_Å": 0.23, "wavenumbers_cm-1": "215i 133 155 258 288 313 374 413 526 581 608 618 788 846 922 941 1019 1322 1377 1438 2695 2949 3020 3037", "structure_Å": "C1 0.00 0.00 0.16; C2 -1.40 0.35 1.93; C3 -1.58 -1.05 2.07; H4 -2.44 -1.34 2.69; H5 -0.70 -1.66 2.26; C6 -2.25 1.45 1.98; H7 -1.90 2.37 2.47; H8 -3.36 1.29 2.07; Mo(s) -0.07 0.00 -2.15; Mo(s) 1.45 1.45 -0.23; Mo(s) -1.58 -1.46 -0.21; Mo(s) -1.48 1.45 -0.16; Mo(s) 1.37 -1.49 -0.25"}}, "run_times": ["a search for a fragment's poses with the learned potential PET-MAD (116 atoms): 757 s on 16 vCPUs (AMD EPYC).", "a search for a step's saddles with the learned potential PET-MAD (116 atoms): 2,910 s on 16 vCPUs (Intel Xeon).", "rev-vdW-DF2 search for a saddle and its ends in our DFT code, with the learned potential PET-MAD choosing the steps, 2 runs (116 atoms): 805 to 2,370 s each on 16 vCPUs (AMD EPYC, Intel Xeon).", "rev-vdW-DF2 relaxation of a slab in our DFT code (108 atoms): 56 s on 16 vCPUs (AMD EPYC).", "rev-vdW-DF2 single point on a slab in our DFT code, with a search for lower electronic states, 3 runs (108 to 116 atoms): 31 to 1,487 s each on 16 vCPUs (AMD EPYC, Intel Xeon).", "r²SCAN+rVV10 single point on a slab in our DFT code, with a search for lower electronic states, 2 runs (108 to 116 atoms): 227 to 477 s each on 16 vCPUs (AMD EPYC, Intel Xeon).", "optB88-vdW single point on a slab in our DFT code, with a search for lower electronic states, 2 runs (108 to 116 atoms): 95 to 123 s each on 16 vCPUs (Intel Xeon).", "RPBE single point on a slab in our DFT code, with a search for lower electronic states, 2 runs (108 to 116 atoms): 122 to 124 s each on 16 vCPUs (AMD EPYC, Intel Xeon).", "searches for saddles and their ends with a learned potential, and not DFT (116 atoms): 23 s on one shared H100.", "rev-vdW-DF2 force constants of an adsorbate by finite differences in our DFT code, 2 runs (116 atoms): 709 to 957 s each on 16 vCPUs (AMD EPYC, Intel Xeon)."]}